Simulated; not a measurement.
{"formula": "SrZn2Bi2", "space_group": "Fmmm", "property": "plasma frequency and Fermi velocity", "method": {"name": "r²SCAN+rVV10", "program": "The DFT code and BoltzTraP2 26.3.1", "known_error": "In our tests on 28 metals, its plasma frequencies missed the measured ones by 13% in the median and were mostly too high, most of all in the magnets Fe and FeSn, at 1.7 and 2.6 times the measured."}, "notes": ["BoltzTraP2 interpolated the bands from 1815 irreducible k-points. The sums over the Fermi surface are at 300 K, without spin–orbit coupling. The plasma frequency is Drude's, unscreened. All electrons are taken to have one mean free path λ, which isn't calculated. Correlations that make electrons heavier are left out."], "caution": "The crystal's structure or ground state is in some doubt; see the notes after the results.", "values": {"plasma_frequency_eV": 5.98, "rms_fermi_velocity_1e5_m_per_s": 12.4, "resistivity_times_mean_free_path_1e-16_ohm_m2": 18.5, "lowest_plasma_frequency_eV": 1.48, "highest_plasma_frequency_eV": 7.28, "resistivity_times_mean_free_path_along_best_axis_1e-16_ohm_m2": 12.8, "resistivity_times_mean_free_path_along_worst_axis_1e-16_ohm_m2": 156}, "structure": {"cell": {"a": 7.045, "b": 7.109, "c": 10.717}, "sites": [["Sr", "4a", 0, 0, 0], ["Zn", "8i", 0, 0, 0.3892], ["Bi", "8f", 0.25, 0.25, 0.25]], "relaxed_in": "r²SCAN+rVV10", "starting_structure": "a calculated one from the Alexandria database"}, "ground_state": {"method": "r²SCAN+rVV10", "program": "dft", "energy_above_hull_meV_per_atom": 118, "magnetic_order": "none"}, "notes_on_the_results": {"notes": ["The plasma frequency is 7.28 eV along a, 7.22 along b and 1.48 along c, with a root mean square of 5.98. On their own k-mesh, these sums have 0.24 states per eV and atom at the Fermi level.", "The resistivity times λ is 12.8 × 10⁻¹⁶ Ω m² along a, 12.9 along b and 156 along c, with a harmonic mean of 18.5.", "The remaining notes are on the crystal's structure and ground state.", "The crystal's structure is within 0.1 Å of space group I4/mmm.", "Another structure of this formula, one built by analogy with a form of SrZn₂Sb₂, in space group P-3m1, lies 61 meV per atom below the crystal."]}, "run_times": {"this_property": ["r²SCAN+rVV10 single point with band energies (5 atoms, 360 k-points, bands at 110 k-points): 17 s on 4 vCPUs (Intel Xeon).", "r²SCAN+rVV10 single point with band energies, 6 runs (5 atoms, 360 k-points): from 5 s (bands at 258 k-points) to 32 s (bands at 1,815 k-points) on 16 vCPUs, summing to 96 s.", "BoltzTraP2, band interpolation and Boltzmann transport, 4 runs (5 atoms, 5 bands): from 8 s (593 irreducible k-points) to 20 s (1,815 irreducible k-points) on 4 vCPUs (AMD EPYC), summing to 46 s.", "Together these used 30 vCPU-minutes."]}}